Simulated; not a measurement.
{"material": "amorphous As₄₃S₅₇", "family": "infrared chalcogenide glasses", "design": {"base": "S", "second": "As", "second_percent": 43, "third": null, "third_percent": 0, "fourth": null, "fourth_percent": 0}, "nominal_atomic_percent": {"As": 43.0, "S": 57.0}, "method": "One cell of this glass, which learned potentials quenched from the melt and DFT then relaxed. One cell's values scatter about the glass's. The melts were cooled under a load, which was chosen to bring six trial glasses near their measured densities. So fast a quench leaves more disorder than a real glass has, and the composition may really crystallise or unmix. VASP then calculated the cells in r²SCAN+rVV10 at one k-point, without spin. A learned potential proposes how the ions follow a strain or a field, and directions in which it slides are pinned. That can leave one cell's modulus a fifth too high. The moduli are Voigt's averages, an upper bound. Neighbours are counted within 0.4 Å of the sum of their covalent radii but not across four-membered rings, and their means are over the atoms. The mean bond length averages each kind of bond's median. The formation energy is from the elements' crystals and molecules, with no correction. The electrons' responses are plain r²SCAN's. The spectrum is of independent electrons on a finer mesh, with the empty bands raised by HSE06's shift. Tauc's line is fitted where α is 100,000 to 400,000 per cm. The index is at 1550 nm, from that spectrum alone. The index leaves out the defects' absorption, below the Tauc gap or under 0.25 eV in r²SCAN. A nearly gapless cell's index can be a fifth from the others'.", "check_against_measurements": {"summary": "Against measurements on chalcogenide films and glasses, this method's mean error, and its root-mean-square error in a change, were: density 3% low and 4% (32 cases, and 1 with no value); Young's modulus 14% low and 20% (32 cases); index 7% high and 11% (18 cases); dielectric constant κ 4% high and 24% (8 cases, and 2 with no value); Tauc gap 22% low and 29% (27 cases). Over amorphous materials of all sorts, they were 1% high and 2% for 50 bond lengths, and 1% high and 13% for 53 coordination numbers. Between like materials the Tauc gap did no better than predicting no change. There were too few cases to judge dielectric constant κ. No formation energy or thermal conductivity was compared.", "properties": {"density": {"bar": "met", "least_change_taken_as_resolved": "10%"}, "Young's modulus": {"bar": "missed, with an error in a change of 20%, against a bar of 13% and 44% for predicting no change", "least_change_taken_as_resolved": "22%"}, "refractive index": {"bar": "missed, with an error in a change of 11%, against a bar of 3.5% and 22% for predicting no change", "least_change_taken_as_resolved": "13%"}, "mean bond length": {"bar": "missed, with an error in a change of 2.7% among films, against a bar of 2% and 22% for predicting no change", "least_change_taken_as_resolved": "4%"}, "mean coordination number": {"bar": "missed, with an error in a change of 13% (15% among films), against a bar of 10% and 69% for predicting no change", "least_change_taken_as_resolved": "17%"}}, "failed": {"Tauc gap, between like materials": "an error in a change of 29%, against a bar of 9% and 24% for predicting no change"}}, "atoms_in_the_cell": {"As": 42, "S": 56}, "density_g_per_cm3": 3.158, "youngs_modulus_gpa": 14.523, "mean_coordination": 2.408, "mean_bond_length_angstrom": 2.29, "formation_energy_ev_per_atom": -0.066, "bulk_modulus_gpa": 11.992, "shear_modulus_gpa": 5.594, "failures": [], "structure_from_the_learned_potential": {"cubic_cell_side_angstrom": 13.582, "positions_angstrom": {"As": [[2.544, 1.881, 6.052], [8.405, 5.25, 10.914], [6.245, 11.599, 6.562], [13.001, 2.57, 2.159], [0.176, 11.232, 8.82], [7.565, 0.408, 13.41], [5.797, 8.15, 8.617], [13.055, 0.564, 5.094], [12.872, 6.212, 11.457], [8.861, 6.671, 8.888], [3.389, 9.543, 2.164], [12.748, 0.755, 12.499], [0.082, 6.545, 2.432], [4.125, 13.339, 13.491], [8.041, 2.276, 5.821], [9.321, 2.278, 9.393], [5.383, 6.473, 10.489], [6.093, 12.542, 4.268], [11.997, 6.034, 8.074], [8.468, 11.365, 1.297], [1.665, 2.04, 1.212], [9.445, 5.14, 5.191], [2.7, 5.523, 4.927], [1.168, 8.647, 13.202], [2.746, 4.779, 11.45], [5.253, 1.231, 5.189], [1.626, 0.248, 10.187], [12.57, 9.571, 2.139], [11.278, 13.482, 8.054], [4.756, 8.668, 12.966], [4.945, 6.578, 2.438], [5.254, 1.142, 10.82], [11.924, 7.792, 5.157], [3.405, 4.716, 8.163], [1.481, 12.438, 2.857], [10.463, 10.143, 12.734], [9.031, 10.698, 4.824], [9.005, 3.559, 0.17], [3.625, 11.166, 8.772], [7.608, 6.632, 0.415], [9.233, 6.488, 2.361], [8.936, 12.482, 10.398]], "S": [[3.773, 6.916, 0.521], [8.326, 12.857, 4.307], [6.559, 2.662, 4.093], [1.034, 13.216, 8.042], [0.124, 1.856, 10.738], [0.097, 10.5, 0.425], [5.415, 9.937, 1.161], [3.707, 1.73, 12.362], [6.947, 4.51, 0.519], [10.878, 7.482, 9.421], [4.14, 8.185, 3.836], [10.519, 12.0, 0.481], [10.205, 4.529, 1.841], [0.994, 0.189, 0.11], [8.083, 4.34, 6.832], [1.405, 3.647, 5.305], [10.296, 4.071, 10.363], [9.857, 7.254, 5.964], [0.078, 5.428, 9.491], [12.07, 7.578, 1.142], [8.202, 10.012, 13.069], [0.825, 12.328, 5.004], [5.176, 9.91, 9.855], [5.791, 0.527, 1.221], [10.94, 2.136, 7.79], [9.313, 6.588, 12.467], [2.897, 9.905, 12.436], [8.767, 1.62, 1.299], [2.603, 0.887, 2.911], [11.309, 12.917, 5.861], [13.226, 7.616, 6.995], [12.478, 5.801, 4.202], [7.876, 8.621, 9.384], [0.737, 8.558, 3.291], [12.121, 2.618, 0.096], [5.344, 4.509, 9.315], [6.355, 1.488, 7.142], [0.981, 5.228, 12.684], [0.547, 11.948, 10.945], [1.88, 9.783, 8.508], [4.5, 5.007, 6.173], [12.329, 0.522, 2.917], [3.183, 6.861, 10.691], [7.714, 5.743, 3.863], [7.108, 9.76, 5.539], [3.574, 4.808, 2.966], [10.189, 0.757, 10.891], [7.119, 1.985, 11.767], [3.332, 11.306, 3.539], [10.582, 10.938, 10.629], [9.003, 9.708, 2.762], [9.131, 12.673, 8.15], [4.146, 10.797, 6.624], [5.305, 12.599, 11.674], [0.001, 8.392, 11.272], [3.054, 2.434, 8.154]]}}, "structure_relaxed_by_dft": {"cubic_cell_side_angstrom": 13.748, "positions_angstrom": {"As": [[2.541, 2.098, 6.338], [8.569, 5.376, 11.015], [6.408, 11.531, 6.478], [12.905, 2.304, 2.306], [0.329, 11.626, 9.187], [7.469, 0.455, 13.748], [5.813, 8.262, 8.873], [13.15, 0.375, 5.186], [13.039, 6.406, 11.469], [8.928, 6.839, 8.988], [3.463, 9.784, 2.265], [13.091, 0.587, 12.703], [0.003, 6.681, 2.341], [4.177, 13.168, 13.739], [8.058, 2.286, 5.74], [9.502, 2.374, 9.625], [5.451, 6.621, 10.754], [6.252, 12.481, 4.184], [12.113, 6.204, 8.112], [8.503, 11.463, 1.274], [1.51, 2.058, 1.485], [9.557, 5.056, 5.235], [2.844, 5.654, 4.951], [1.111, 8.806, 13.349], [2.704, 4.86, 11.595], [5.273, 0.962, 5.243], [1.729, 0.703, 10.097], [12.711, 9.772, 2.117], [11.365, 13.692, 8.273], [4.756, 8.841, 13.152], [5.03, 6.786, 2.431], [5.393, 0.635, 10.997], [11.966, 7.801, 5.062], [3.678, 5.115, 8.115], [1.484, 12.534, 3.018], [10.552, 10.322, 12.894], [9.298, 10.702, 4.736], [9.051, 3.58, 0.091], [3.78, 11.301, 8.604], [7.738, 6.763, 0.406], [9.391, 6.47, 2.324], [9.128, 12.766, 10.706]], "S": [[3.767, 7.135, 0.57], [8.494, 12.824, 4.396], [6.439, 2.518, 4.127], [0.803, 13.581, 8.096], [0.179, 2.013, 11.126], [0.048, 10.689, 0.363], [5.439, 10.179, 1.143], [3.582, 1.144, 12.296], [7.053, 4.649, 0.434], [10.974, 7.664, 9.449], [4.285, 8.401, 3.873], [10.535, 12.19, 0.464], [10.428, 4.63, 1.595], [1.105, 0.182, 0.305], [8.075, 4.328, 6.802], [1.518, 3.803, 5.332], [10.479, 4.233, 10.484], [9.942, 7.18, 5.963], [0.124, 5.739, 9.483], [12.16, 7.786, 1.113], [8.28, 10.161, 13.166], [0.732, 12.288, 5.131], [5.07, 10.032, 10.017], [5.6, 0.626, 1.279], [11.049, 2.183, 7.972], [9.42, 6.744, 12.569], [2.872, 10.053, 12.648], [8.707, 1.76, 1.376], [2.428, 0.898, 3.185], [11.366, 13.056, 6.089], [13.285, 7.742, 6.896], [12.588, 5.836, 4.102], [7.917, 8.74, 9.612], [0.655, 8.676, 3.265], [12.144, 2.293, 0.205], [5.489, 4.754, 9.42], [6.537, 1.29, 7.101], [0.881, 5.372, 12.758], [1.407, 12.411, 11.049], [1.855, 10.144, 8.432], [4.703, 5.082, 6.095], [12.442, 0.182, 2.999], [3.232, 6.954, 10.924], [7.907, 5.51, 3.746], [7.551, 9.701, 5.768], [3.698, 4.99, 2.948], [10.379, 0.89, 11.165], [7.004, 1.891, 12.005], [3.45, 11.54, 3.661], [10.779, 11.2, 10.836], [9.072, 9.73, 2.653], [9.168, 12.971, 8.459], [4.397, 10.49, 6.614], [5.626, 12.425, 12.126], [0.03, 8.606, 11.382], [3.19, 2.891, 8.324]]}}, "run_times": ["melt and quench on a learned NEP in LAMMPS, and an anneal on PET-MAD-S 1.6, 6 runs (98 to 102 atoms): 712 to 771 s each on 4 vCPUs (Intel Xeon).", "r²SCAN+rVV10 relaxation in VASP, 6 runs (98 to 102 atoms): 268 to 2,216 s each on 16 vCPUs (AMD EPYC, Intel Xeon).", "r²SCAN response to a field in VASP, 4 runs (98 to 102 atoms): 831 to 2,073 s each on 16 vCPUs (AMD EPYC, Intel Xeon).", "r²SCAN+rVV10 force constants in VASP, 4 runs (98 to 102 atoms): 434 to 778 s each on 16 vCPUs (AMD EPYC, Intel Xeon).", "r²SCAN+rVV10 elastic constants in VASP, 6 runs (98 to 102 atoms): 544 to 1,038 s each on 16 vCPUs (AMD EPYC, Intel Xeon).", "HSE06 levels in VASP, 4 runs (98 to 102 atoms): 162 to 188 s each on 16 vCPUs (AMD EPYC, Intel Xeon).", "r²SCAN optical spectrum in VASP, 4 runs (98 to 102 atoms): 381 to 588 s each on 16 vCPUs (AMD EPYC, Intel Xeon)."]}